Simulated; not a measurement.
{"formula": "ZrAgB", "space_group": "P-3m1", "property": "Bader charges", "method": {"name": "r²SCAN, with Bader's analysis of the density", "program": "our DFT code", "known_error": "In our tests on over 100 crystals, our DFT code's and VASP's mean charges of an element differed by 0.01 e in the median, and by about 0.3 e at most, in perchlorates, where our DFT code's match a calculation with all the electrons."}, "notes": ["A Bader charge is not an oxidation state: in a salt it's usually smaller, and in an alloy it also counts how the atoms share the space.", "Our own script averages the atoms' charges, and gives any maximum of the density on a bond between two like atoms of a non-metal or metalloid to those atoms.", "Electrons between the atoms, as in an electride, count as an atom's unless the density has a maximum there."], "values": {"mean_charges_e": {"Zr": 1.39, "Ag": -0.46, "B": -0.93}, "mean_basin_volumes_Å3": {"Zr": 14.4, "Ag": 21.3, "B": 9.6}}, "structure": {"cell": {"a": 3.18, "c": 10.374}, "sites": [["Zr", "2c", 0, 0, 0.1646], ["Ag", "2d", "1/3", "2/3", 0.394], ["B", "2d", "1/3", "2/3", 0.9992]], "relaxed_in": "r²SCAN", "starting_structure": "a calculated one from the Alexandria database"}, "ground_state": {"method": "r²SCAN", "program": "our DFT code", "energy_above_hull_meV_per_atom": 79, "magnetic_order": "none"}, "run_times": {"this_property": ["Our DFT code, r²SCAN single point with Bader charges (6 atoms, 1,215 k-points): 21 s on 4 vCPUs (Intel Xeon)."]}}